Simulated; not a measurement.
{"formula": "Rb3TlTe4", "space_group": "Immm", "property": "Bader charges", "method": {"name": "r²SCAN+rVV10, with Bader's analysis of the density", "program": "our DFT code", "known_error": "In our tests on over 100 crystals, our DFT code's and VASP's mean charges of an element differed by 0.01 e in the median, and by about 0.3 e at most, in perchlorates, where our DFT code's match a calculation with all the electrons."}, "notes": ["A Bader charge is not an oxidation state: in a salt it's usually smaller, and in an alloy it also counts how the atoms share the space.", "Our own script averages the atoms' charges, and gives any maximum of the density on a bond between two like atoms of a non-metal or metalloid to those atoms.", "The values leave out spin–orbit coupling.", "The remaining notes are on the crystal's structure and ground state.", "The ground state's two gaps alone don't show whether spin–orbit coupling has inverted the bands.", "With spin–orbit coupling a gap in r²SCAN+rVV10 is usually too narrow, unless the bands are inverted, so it needn't be nearer the real one than the gap without."], "caution": "The crystal's structure or ground state is in some doubt; see the notes after the results.", "values": {"mean_charges_e": {"Rb": 0.79, "Tl": 0.35, "Te": -0.68}, "mean_basin_volumes_Å3": {"Rb": 31.6, "Tl": 38.7, "Te": 54.1}}, "structure": {"cell": {"a": 5.273, "b": 6.995, "c": 19.716}, "sites": [["Rb", "2a", 0, 0, 0], ["Rb", "4j", 0.5, 0, 0.2986], ["Tl", "2c", 0.5, 0.5, 0], ["Te", "8l", 0, 0.3004, 0.3758]], "relaxed_in": "r²SCAN+rVV10", "starting_structure": "a calculated one from the Alexandria database"}, "ground_state": {"method": "r²SCAN+rVV10", "program": "our DFT code", "energy_above_hull_meV_per_atom": 93, "magnetic_order": "none"}, "notes_on_the_results": {"notes": ["The basins leave out 4% of the cell, where the density is under 0.001 electrons per bohr³.", "The remaining notes are on the crystal's structure and ground state.", "In r²SCAN+rVV10, a gap as narrow as this crystal's is often half the real one, or less."]}, "run_times": {"this_property": ["Our DFT code, r²SCAN+rVV10 single point with Bader charges (8 atoms, 144 k-points): 45 s on 4 vCPUs (Intel Xeon)."]}}